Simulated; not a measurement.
{"formula": "La2Hf2O5Te2", "space_group": "I4/mmm", "property": "electronic permittivity and Born charges", "method": {"name": "HSE06 perturbation theory, with the ions held, on the structure from r²SCAN+rVV10", "program": "dft", "known_error": "In our tests of HSE06 on 19 crystals without moments, the electronic permittivity was typically 2% from the measured one, and at worst 35% too low."}, "notes": ["The indices and the reflectance, at normal incidence, hold well below the gap and above the vibrations, and the polarisability is by Clausius and Mossotti's relation. A single permittivity is a mean over directions, and the single index and the reflectance follow from the mean electronic permittivity. The principal indices are listed lowest first, and the birefringence is their spread.", "Tensors have x along a and y in the plane of a and b, and a Born tensor is that of the atom at its site's listed position, with a row for each direction of the field. An element's sites are numbered in the structure's order.", "The structure's stability wasn't tested in HSE06.", "The values leave out spin–orbit coupling.", "The remaining notes are on the crystal's structure and ground state.", "The gap in r²SCAN+rVV10 is typically 20 to 30% too narrow, by our tests.", "With spin–orbit coupling a gap in r²SCAN+rVV10 is usually too narrow, so it needn't be nearer the real one than the gap without."], "caution": "Some of these results are doubtful; see the notes after them.", "structure": {"cell": {"a": 4.088, "c": 26.786}, "sites": [["La", "4e", 0, 0, 0.3509], ["Hf", "4e", 0, 0, 0.0719], ["O", "2a", 0, 0, 0], ["O", "8g", 0, 0.5, 0.0897], ["Te", "4e", 0, 0, 0.1998]], "relaxed_in": "r²SCAN+rVV10", "starting_structure": "a calculated one from the Alexandria database"}, "values": {"electronic_permittivity": 5.77, "refractive_index": 2.4, "principal_refractive_indices": [2.268, 2.466, 2.466], "birefringence": 0.198, "reflectance_below_the_gap": 0.17, "electronic_polarisability_Å3_per_formula_unit": 32.8, "electronic_permittivity_tensor": [[6.08, 0, 0], [0, 6.08, 0], [0, 0, 5.14]], "born_charges_e": [{"site": "La", "mean": 3.7, "tensor": [[4.19, 0, 0], [0, 4.19, 0], [0, 0, 2.72]]}, {"site": "Hf", "mean": 5.81, "tensor": [[5.06, 0, 0], [0, 5.06, 0], [0, 0, 7.31]]}, {"site": "O1", "mean": -3.37, "tensor": [[-0.94, 0, 0], [0, -0.94, 0], [0, 0, -8.25]]}, {"site": "O2", "mean": -2.87, "tensor": [[-2.12, 0, 0], [0, -4.25, 0], [0, 0, -2.24]]}, {"site": "Te", "mean": -2.09, "tensor": [[-2.41, 0, 0], [0, -2.41, 0], [0, 0, -1.43]]}]}, "ground_state": {"method": "r²SCAN+rVV10", "program": "dft", "energy_above_hull_meV_per_atom": 104, "magnetic_order": "none"}, "notes_on_the_results": {"notes": ["Those differ slightly, which adds to the error of any difference between the runs, and can by itself fail a check.", "The field's k-mesh was a little too coarse. So HSE06's response is corrected by two thirds of the change that r²SCAN shows from that mesh to a converged one, since HSE06's electronic permittivity changed by about that share in our tests. Uncorrected, the mean electronic permittivity is 5.65."]}, "run_times": {"this_property": ["HSE06 single point (11 atoms, 25 k-points): 12 s on 16 vCPUs (Intel Xeon).", "HSE06 DFPT permittivity and Born charges with their ground state (11 atoms, 25 k-points): 7.3 min on 16 vCPUs (Intel Xeon).", "r²SCAN DFPT permittivity and Born charges with their ground state (11 atoms, 25 k-points): 2.3 min on 4 vCPUs (Intel Xeon).", "r²SCAN DFPT permittivity and Born charges with their ground state (11 atoms, 81 k-points, further k-points of its own for the field's response): 53 s on 16 vCPUs (Intel Xeon).", "Together these used 2.4 vCPU-hours."]}}